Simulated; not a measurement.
{"formula": "Ag4P2S7", "space_group": "C2/c", "property": "lattice thermal conductivity", "of": {"temperature_K": 300}, "method": {"name": "the phonons' Boltzmann equation with three-phonon, four-phonon and isotope scattering, and wave-like tunnelling between branches, on forces from r²SCAN", "program": "The DFT code, phono3py 4.13 and FourPhonon 1.3, with our own scripts for the force constants", "known_error": "In our tests near 300 K, some in PBEsol, crystals that were too anharmonic for this method or had imaginary modes came out at 0.3 to 4 times the measured value."}, "notes": ["An element's sites are numbered in the order in which the structure lists them.", "Wavevectors q are in the reciprocal axes of the conventional cell.", "The remaining notes are on the crystal's structure and ground state.", "r²SCAN puts Cu's and Ag's filled d levels too high, so such a compound's gap is typically 0.6 to 1.1 eV too narrow, and can close."], "caution": "Some of these results are doubtful; see the notes after them.", "structure": {"cell": {"a": 10.881, "b": 6.547, "c": 16.333, "beta": 106.73}, "sites": [["Ag", "8f", 0.0394, 0.2153, 0.0538], ["Ag", "8f", 0.2421, 0.2084, 0.662], ["P", "8f", 0.1088, 0.1779, 0.8567], ["S", "4e", 0, -0.0024, 0.25], ["S", "8f", 0.0047, 0.3654, 0.5993], ["S", "8f", 0.1731, 0.064, 0.4359], ["S", "8f", 0.2439, 0.1786, 0.1766]], "relaxed_in": "r²SCAN", "starting_structure": "a measured one from the Crystallography Open Database"}, "values": {"conductivity_W_per_m_K": null}, "ground_state": {"method": "r²SCAN", "program": "dft", "energy_above_hull_meV_per_atom": 0, "magnetic_order": "none"}, "notes_on_the_results": {"notes": ["The conductivity isn't settled, since at 300 K the calculated widths of its phonons are on average 8.4% of their frequencies, and we trust this perturbation theory only up to 8%. Without four-phonon scattering, whose calculated rates are unsure once they are so high, the mean width would be 5.4%. The fitted force constants give no imaginary phonon.", "The solution itself came to 0.35 W/(m K), as a mean over directions. That and the figures below may be far off, and count as no values. In our tests, crystals that were too anharmonic mostly came out at 0.4 to 0.9 times their measured conductivities, but CuI at 4 times. The force constants were fitted to the forces in 70 randomly displaced supercells, with Born charges found by perturbation theory with r²SCAN.", "By direction, the solution came to 0.38 W/(m K) along a, 0.33 along b and 0.34 along c, and its principal values are 0.32, 0.33 and 0.39. The lowest lies 11° from the normal to a and b.", "The heat capacity is 1.72 MJ/(m³ K). In displacements as large as classical thermal motion's, the cubic forces are 20% of the harmonic ones. The strongest bonds set that figure, which says little of a loosely held atom. Over all the modes, most of which carry little heat, the phonons' widths are on average 8.4% of their frequencies, and would be 5.4% without four-phonon scattering. Four-phonon collisions make 34% of the scattering of those that carry the heat.", "Half of the heat is carried by phonons below 23 cm⁻¹, and nine tenths below 166, in a spectrum that reaches 597 and whose widest gap runs from 293 to 378. Half is carried by free paths of over 8.4 nm, in modes that hold 0.29% of the heat capacity. Half is carried by phonons that are faster than 1.5 km/s, and half by those that live longer than 5.5 ps. These medians follow whichever modes still carry the heat, so more scattering can raise them.", "By frequency, in steps of 100 cm⁻¹ from zero, the shares of the heat are 83, 9, 2, 0, 1 and 5%. By branch, counted from the lowest at each wavevector, the first 6 carry 30, 19, 13, 2, 4 and 1%, and the other 72 together 31%.", "These are the 8 modes with the largest shares of the heat on this mesh of 210 wavevectors, each with its number of equivalent wavevectors, its frequency, speed and lifetime, and their joint share: branch 3 at q = (1/5, 0, 0), ×2, 23 cm⁻¹, 3.4 km/s, 12 ps, 8.9%; branch 1 at q = (1/5, 0, 0), ×2, 11 cm⁻¹, 1.8 km/s, 36 ps, 7.3%; branch 2 at q = (0, 1/7, 0), ×2, 14 cm⁻¹, 1.8 km/s, 17 ps, 4.6%; branch 1 at q = (0, 1/7, 0), ×2, 11 cm⁻¹, 1.5 km/s, 21 ps, 3.7%; branch 2 at q = (1/5, 1/7, 0), ×4, 18 cm⁻¹, 1.7 km/s, 8.1 ps, 3.2%; branch 1 at q = (1/5, 1/7, 0), ×4, 16 cm⁻¹, 1.6 km/s, 8.2 ps, 2.8%; branch 5 at q = (0, 0, 1/3), ×2, 23 cm⁻¹, 2.4 km/s, 5.9 ps, 2.8%; branch 1 at q = (0, 0, 1/3), ×2, 11 cm⁻¹, 1.4 km/s, 16 ps, 2.7%. The modes nearest Γ also stand for the longer waves that the mesh misses, so their shares, and those of the lowest frequencies, depend on the mesh. The four-phonon rates are sampled at random, so the lifetime and share of a mode that is scattered mostly that way can be far off.", "It would be 35% higher without four-phonon scattering, the same with one isotope of each element, and the same by relaxation times, which treat every collision as resisting the flow. Tunnelling between modes gives 51% of it, or 0.18 W/(m K), which is left out of the shares of the heat above. Our own correction for the longest sound waves, which phono3py's mesh samples poorly, gives 10% of the conductivity. In grains of 100 nm, whose walls scatter every phonon, it is 0.32 W/(m K), or 91% as much. That includes 0.18 W/(m K) of tunnelling, which was calculated again with the walls' scattering added to the modes' widths. Of the heat in those grains, tunnelling aside, half is carried below 23 cm⁻¹ and nine tenths below 238, and the lowest three branches carry 56%. With tunnelling, the conductivity within such a grain is 0.34 W/(m K) along a, 0.31 along b and 0.32 along c. Tunnelling isn't calculated again for the mean values without four-phonon scattering and with one isotope of each element, but is held at 0.18 W/(m K).", "By the fitted force constants, the lowest optical mode at Γ is 24 cm⁻¹, with 72% of its kinetic energy on Ag (37% on Ag1 and 35% on Ag2) and 22% on S; and the lowest mode of the waves that double the cell, at q = (0, 0, 1/2), is 14 cm⁻¹, with 66% of its kinetic energy on Ag (36% on Ag1 and 30% on Ag2) and 27% on S. Under 40 cm⁻¹ the fit can be off by tens of cm⁻¹, and can hide a weak instability. A mode can be low because its atoms are heavy, so these shares needn't show which atom is held most loosely.", "At 300 K its phonons are strongly damped. Heat then also shifts their frequencies, which is left out, and can change the value by a third or more.", "A separate calculation of its harmonic spectrum, by frozen waves, found no imaginary mode at its own wavevectors."]}, "run_times": {"this_property": ["Drawing of randomly displaced supercells: 3 s on 4 vCPUs (AMD EPYC).", "r²SCAN single point, 74 runs: from 10 s (78 atoms, 3 k-points) to 64 s (130 atoms, 2×2×2 k-mesh) on 16 vCPUs, summing to 27 min.", "r²SCAN DFPT permittivity and Born charges with their ground state (26 atoms, 32 k-points, further k-points of its own for the field's response): 53 s on 16 vCPUs (AMD EPYC).", "phono3py and FourPhonon, phonon Boltzmann transport with three-phonon scattering and randomly sampled four-phonon processes, after a fit of force constants to given forces (26 atoms, 210 three-phonon q-points): 9.0 min on 16 vCPUs (AMD EPYC).", "Together these used 9.8 vCPU-hours."]}}